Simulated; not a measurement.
{"formula": "RbSmTe2", "space_group": "R-3m", "property": "electric field gradients and quadrupole couplings", "method": {"name": "r²SCAN+rVV10", "program": "our DFT code", "known_error": "In our tests on 74 crystals, 83 quadrupole couplings of various elements lay typically 10% from the measured ones, and within 25% four times in five, though small ones can be far off."}, "notes": ["The gradients are for atoms at rest. Vzz is the tensor's principal value of largest size. A coupling is the size of eQVzz/h, for the isotope's tabulated quadrupole moment Q (Stone, IAEA, INDC(NDS)-0833, 2021).", "Spin–orbit coupling is left out, which can move the gradients at and beside Te. In our tests it moved some heavy elements' by next to nothing, and Bi's in Bi₂Se₃ by over half.", "Any hyperfine field from the 4f moments of Sm is left out.", "The remaining notes are on the crystal's structure and ground state.", "Sm is calculated as trivalent, with its 4f electrons held in the core, so their moment and levels are left out. Its PAW file is pslibrary's, regenerated with an added f projector that was set by agreement with VASP.", "Sm's empty 4f level may really lie below the conduction band, and narrow the gap.", "The gap in r²SCAN+rVV10 is typically 20 to 30% too narrow, by our tests.", "With spin–orbit coupling a gap in r²SCAN+rVV10 is usually too narrow, so it needn't be nearer the real one than the gap without.", "The ground state's values with spin–orbit coupling are our DFT code's without it, plus the changes that VASP finds in r²SCAN, since our DFT code can't add it with our PAW files that hold 4f electrons in the core."], "caution": "The crystal's structure or ground state is in some doubt; see the notes after the results.", "values": {"sites": {"Rb": {"Vzz_1e21_V_per_m2": -3.11, "asymmetry": 0.0, "Vzz_axis": "along c", "isotope": "87Rb", "quadrupole_coupling_size_MHz": 10.0, "highest_NQR_line_MHz": 5.01}, "Sm": {"Vzz_1e21_V_per_m2": null}, "Te": {"Vzz_1e21_V_per_m2": -0.2, "asymmetry": 0.0}}}, "structure": {"cell": {"a": 4.555, "c": 25.334}, "sites": [["Rb", "3a", 0, 0, 0], ["Sm", "3b", 0, 0, 0.5], ["Te", "6c", 0, 0, 0.2352]], "relaxed_in": "r²SCAN+rVV10", "starting_structure": "a calculated one from the Materials Project"}, "ground_state": {"method": "r²SCAN+rVV10", "program": "our DFT code", "energy_above_hull_meV_per_atom": 0, "magnetic_order_without_4f_moments": "none"}, "notes_on_the_results": {"notes": ["In 10²¹ V/m², Vzz comes out as +0.48 (asymmetry 0.00) at Sm. That isn't given as a value, since the 4f electrons are frozen as a round shell, which leaves out their own gradient.", "The remaining notes are on the crystal's structure and ground state.", "The ground state's band edges weren't searched for again with spin–orbit coupling, so its gap with that may be too wide."]}, "run_times": {"this_property": ["Our DFT code, r²SCAN+rVV10 single point with electric field gradients (4 atoms, 256 k-points): 8 s on 4 vCPUs (AMD EPYC)."]}}